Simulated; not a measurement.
{"material": "amorphous SiO₂/largely crystalline HfO₂ with an oxide layer of 75% Ti and 25% Ce", "family": "dipole layers between amorphous silica and largely crystalline hafnia", "design": {"dopant": "Ti", "codopant": "Ce", "share": 25}, "added_cations_1e14_per_cm2": {"Ce": 1.81, "Ti": 5.44}, "method": "Learned potentials made this structure. NEP89 quenched the two films, and PET-MAD relaxed them, and then, with every mass set to 25 u, melted the middle of the stack at 5000 K, held it at 3200 K for 4.5 ps, cooled it to 1400 K in 9 ps and then to 100 K, and relaxed it. r²SCAN at 500 eV (PAW, Γ point, dipole correction) then relaxed it for up to 12 steps, towards 0.12 eV/Å. Atoms tagged 0 stayed where the potentials put them, and those tagged 2 moved as one body. The undoped stacks' and crystalline oxides' values were calculated beforehand in the DFT code, with the same PAW files. A threshold shift is the vacuum step of a blank, which is the same stack with a layer of HfO₂, less this stack's.", "check_against_measurements": "This method missed its check: for six elements, differences between mean shifts were 0.32 V off, where 0.25 was allowed and predicting no change gives 0.44. That supports a large change's direction, and not its size. The other quantities are unchecked. No measured shift was compared for Ce. Measured with Ti alone, in other stacks: about +0.25 V for 1 nm of its oxide (Maeng et al., Applied Physics Letters 96, 082905, 2010).", "limits": "There is no silicon channel, gate metal or fixed charge, and the layer was put at the interface by hand. The potentials have no explicit long-range electrostatics. PET-MAD's energies favour large dipoles more than r²SCAN's do, so it probably exaggerates differences between layers. The slab's free faces can set its gap. The melt's height is fixed by an assumed volume for each oxide, which the added thickness mostly repeats.", "note": "This is one small glass. Its step scatters from glass to glass by 0.6 to 1.2 V, depending on the layer, so only the mean of many is a prediction. A state's shares are as the DFT code divides it among the atoms, and another division would give other shares.", "zero_of_the_shifts": "The blank only adds HfO₂ to HfO₂, which should shift nothing, yet its vacuum step lies 0.26 ± 0.05 V from that of the stack with no layer, for an unknown cause. So the zero of these shifts is unsure by about that much, and those from the blank were mostly more negative than the measured ones.", "threshold_shift_of_all_cells_V": {"mean": -0.278, "standard_error": 0.061, "cells": 122, "mean_from_the_stack_with_no_layer": -0.015}, "r2SCAN": {"vacuum_step_hafnia_less_silica_eV": -1.532, "slab_gap_eV": 1.724, "highest_filled_state_shares": {"Si": 0.02, "O": 0.94, "Hf": 0.01, "Ti": 0.01, "Ce": 0.02}, "lowest_empty_state_shares": {"Si": 0.0, "O": 0.03, "Hf": 0.0, "Ti": 0.0, "Ce": 0.96}, "threshold_shift_V": -0.443, "largest_force_left_eV_per_angstrom": 0.076, "dopants": {"Ce": {"effective_coordination_number": 5.76, "oxygen_bond_angstrom": 2.269, "share_of_its_oxygens_on_Si": 0.42, "share_of_its_oxygens_on_Hf": 0.5}, "Ti": {"effective_coordination_number": 4.37, "oxygen_bond_angstrom": 1.875, "share_of_its_oxygens_on_Si": 0.3, "share_of_its_oxygens_on_Hf": 0.61}}, "Si_O_Si_bridges": 42, "oxygens_on_one_Si": 12, "O_O_bonds": 0}, "structure_from_the_learned_potentials": {"cell_angstrom": [10.5, 10.5, 29.0], "elements": "Si Si O O O Si O Si Si O O Si O O Si O O O O O O Si O O Si Si Si Si O O O Si O O O O Si O Si O O O O O Si O O O Si O O Si O Si O O Si O O O Si O Si O O O O O Si O Si O O O O Hf O Hf O Hf O O Hf O Hf Hf O O Hf O O O Hf O Hf O Hf O O O Hf O Hf O Hf Hf O Hf O O O O O O O O O O O O Hf O O O O Hf Hf O O Hf O O O Hf Hf Hf O Hf O O Hf O O O Ti O O O Ce Ti O Ti Ce O O O O Ti O Ti Ti O O O O O O O", "tags": "011011000100011110110110101111011001110111111100100100111010000011000100212111112222122221121212211111221112212111212121221212121222212221112211111111111111111111111111", "positions_angstrom": [[5.265, 9.789, 6.286], [7.436, 5.834, 9.337], [1.729, 6.074, 13.363], [4.364, 3.748, 6.691], [8.532, 5.356, 10.437], [1.155, 4.648, 12.892], [2.082, 4.79, 7.342], [4.171, 7.804, 8.3], [0.012, 1.104, 7.013], [4.659, 10.104, 11.793], [4.382, 6.175, 8.019], [0.307, 8.926, 6.022], [2.952, 1.602, 7.496], [0.441, 9.66, 14.066], [10.083, 8.417, 11.358], [7.647, 0.749, 11.729], [7.422, 7.151, 14.542], [5.263, 8.869, 7.664], [7.992, 2.847, 13.125], [9.287, 2.816, 10.659], [6.665, 4.502, 8.812], [5.118, 7.387, 11.055], [1.783, 2.927, 9.243], [0.81, 10.486, 6.125], [0.539, 0.178, 12.791], [8.231, 9.89, 6.258], [2.424, 7.345, 12.644], [7.463, 8.033, 13.188], [2.49, 3.816, 12.483], [2.106, 0.332, 12.411], [0.596, 0.721, 8.511], [5.301, 4.298, 14.85], [0.253, 4.123, 14.172], [3.448, 6.298, 5.65], [4.139, 8.991, 5.36], [8.88, 7.906, 12.381], [3.385, 0.526, 11.478], [6.687, 2.891, 10.891], [2.056, 1.378, 8.829], [3.778, 6.799, 11.841], [9.52, 8.139, 9.844], [10.385, 1.593, 13.138], [6.257, 6.654, 10.097], [5.061, 3.887, 13.275], [9.79, 4.339, 10.346], [4.114, 1.956, 11.893], [1.498, 8.148, 5.23], [10.365, 4.466, 8.818], [8.052, 2.319, 11.582], [6.758, 9.815, 5.6], [2.825, 8.132, 7.441], [5.775, 3.49, 9.722], [8.307, 6.558, 8.111], [2.994, 7.885, 5.833], [4.263, 8.146, 9.865], [2.879, 0.564, 9.938], [4.015, 3.576, 12.059], [8.932, 0.849, 6.65], [1.135, 7.867, 11.701], [9.318, 9.075, 5.332], [3.603, 5.219, 6.911], [0.397, 2.699, 6.903], [4.455, 2.186, 7.298], [5.073, 0.924, 6.461], [4.528, 4.144, 10.604], [0.297, 4.772, 11.527], [5.297, 2.321, 8.697], [10.45, 8.149, 7.44], [1.056, 3.74, 8.011], [6.146, 7.852, 12.242], [9.045, 8.014, 8.269], [8.076, 9.159, 7.691], [2.046, 5.675, 23.71], [3.626, 2.086, 18.092], [9.042, 5.675, 23.706], [9.053, 8.593, 18.337], [1.512, 6.425, 16.063], [3.823, 6.006, 19.671], [6.813, 4.731, 15.239], [7.3, 0.732, 19.623], [9.035, 2.866, 23.766], [2.041, 0.424, 23.716], [0.293, 1.716, 23.344], [0.297, 0.463, 21.76], [9.073, 3.315, 18.387], [9.049, 9.554, 22.246], [9.047, 0.426, 23.718], [0.292, 3.189, 21.958], [3.794, 6.965, 23.342], [5.558, 1.797, 19.767], [9.431, 3.532, 16.305], [5.544, 8.115, 23.769], [7.254, 5.918, 19.593], [5.54, 0.424, 23.702], [2.038, 8.64, 18.341], [7.302, 0.458, 21.76], [2.045, 4.302, 22.239], [9.018, 4.578, 20.075], [2.114, 7.122, 19.817], [7.445, 2.096, 18.024], [9.316, 2.408, 14.617], [5.655, 9.775, 20.059], [9.04, 4.3, 22.24], [7.28, 5.711, 21.76], [0.272, 6.077, 19.664], [3.787, 0.752, 19.668], [2.031, 4.589, 20.093], [5.537, 4.304, 22.243], [2.046, 2.867, 23.767], [5.54, 7.134, 19.632], [2.044, 8.117, 23.768], [8.92, 7.106, 19.781], [1.973, 9.8, 20.055], [10.444, 1.111, 15.745], [7.299, 8.435, 21.957], [9.017, 9.793, 20.006], [5.539, 5.673, 23.721], [9.02, 9.183, 16.227], [3.782, 0.456, 21.755], [3.666, 7.256, 17.732], [5.545, 9.546, 22.239], [5.537, 2.865, 23.767], [0.26, 4.786, 18.123], [3.795, 8.431, 21.949], [7.433, 4.755, 17.954], [3.789, 1.715, 23.336], [2.026, 3.305, 18.472], [3.791, 3.179, 21.941], [5.558, 4.626, 20.055], [7.293, 6.964, 23.344], [0.297, 8.435, 21.947], [0.299, 5.712, 21.755], [7.287, 3.185, 21.947], [0.3, 0.765, 19.657], [0.297, 6.968, 23.338], [2.046, 9.553, 22.241], [3.798, 5.708, 21.758], [5.508, 8.648, 18.246], [7.293, 7.333, 17.68], [0.277, 7.531, 18.193], [7.29, 1.718, 23.338], [9.049, 8.115, 23.77], [3.829, 9.791, 18.278], [0.332, 2.236, 18.226], [7.342, 9.894, 15.817], [3.715, 4.741, 18.107], [9.374, 6.132, 16.089], [2.015, 4.04, 16.443], [5.556, 3.198, 17.951], [7.642, 6.161, 16.074], [3.066, 8.311, 13.803], [0.312, 9.947, 15.864], [6.001, 0.808, 13.081], [0.286, 9.973, 18.029], [5.483, 9.038, 16.135], [5.007, 3.069, 15.851], [7.214, 9.907, 17.961], [3.06, 5.687, 16.498], [9.036, 1.836, 19.919], [3.754, 9.315, 15.19], [0.326, 4.911, 16.062], [2.174, 9.407, 16.264], [7.196, 9.505, 13.897], [4.323, 0.292, 14.483], [4.3, 5.561, 15.19], [2.047, 1.833, 19.999], [10.25, 10.014, 11.538], [7.578, 1.057, 15.299]]}, "structure_after_r2SCAN": {"cell_angstrom": [10.5, 10.5, 29.0], "elements": "Si Si O O O Si O Si Si O O Si O O Si O O O O O O Si O O Si Si Si Si O O O Si O O O O Si O Si O O O O O Si O O O Si O O Si O Si O O Si O O O Si O Si O O O O O Si O Si O O O O Hf O Hf O Hf O O Hf O Hf Hf O O Hf O O O Hf O Hf O Hf O O O Hf O Hf O Hf Hf O Hf O O O O O O O O O O O O Hf O O O O Hf Hf O O Hf O O O Hf Hf Hf O Hf O O Hf O O O Ti O O O Ce Ti O Ti Ce O O O O Ti O Ti Ti O O O O O O O", "tags": "011011000100011110110110101111011001110111111100100100111010000011000100212111112222122221121212211111221112212111212121221212121222212221112211111111111111111111111111", "positions_angstrom": [[5.265, 9.789, 6.286], [7.441, 5.832, 9.314], [1.796, 6.019, 13.282], [4.364, 3.748, 6.691], [8.511, 5.348, 10.437], [1.19, 4.615, 12.785], [2.082, 4.79, 7.342], [4.171, 7.804, 8.3], [0.012, 1.104, 7.013], [4.703, 10.085, 11.708], [4.382, 6.175, 8.019], [0.307, 8.926, 6.022], [2.952, 1.602, 7.496], [0.44, 9.598, 13.893], [10.136, 8.377, 11.298], [7.677, 0.701, 11.546], [7.436, 7.176, 14.462], [5.263, 8.869, 7.664], [7.987, 2.756, 13.013], [9.294, 2.809, 10.569], [6.665, 4.502, 8.812], [5.132, 7.364, 11.006], [1.786, 2.925, 9.245], [0.81, 10.486, 6.125], [0.576, 0.156, 12.658], [8.231, 9.89, 6.258], [2.466, 7.29, 12.541], [7.502, 8.015, 13.087], [2.492, 3.741, 12.388], [2.159, 0.317, 12.37], [0.596, 0.721, 8.511], [5.405, 4.305, 14.652], [0.276, 4.076, 14.034], [3.448, 6.298, 5.65], [4.139, 8.991, 5.36], [8.935, 7.88, 12.325], [3.421, 0.505, 11.416], [6.678, 2.875, 10.855], [2.056, 1.378, 8.829], [3.816, 6.709, 11.765], [9.526, 8.086, 9.822], [10.397, 1.564, 12.967], [6.26, 6.672, 10.03], [5.102, 3.904, 13.1], [9.772, 4.345, 10.315], [4.154, 1.933, 11.798], [1.498, 8.148, 5.23], [10.365, 4.466, 8.818], [8.066, 2.275, 11.46], [6.758, 9.815, 5.6], [2.825, 8.132, 7.441], [5.774, 3.492, 9.691], [8.307, 6.558, 8.111], [2.994, 7.885, 5.833], [4.25, 8.156, 9.862], [2.891, 0.528, 9.894], [4.016, 3.55, 11.95], [8.932, 0.849, 6.65], [1.178, 7.802, 11.607], [9.318, 9.075, 5.332], [3.603, 5.219, 6.911], [0.397, 2.699, 6.903], [4.455, 2.186, 7.298], [5.073, 0.924, 6.461], [4.502, 4.145, 10.509], [0.311, 4.786, 11.454], [5.297, 2.321, 8.697], [10.45, 8.149, 7.44], [1.056, 3.74, 8.011], [6.163, 7.817, 12.186], [9.045, 8.014, 8.269], [8.076, 9.159, 7.691], [2.104, 5.621, 23.455], [3.683, 2.036, 17.849], [9.099, 5.62, 23.451], [9.114, 8.536, 18.12], [1.576, 6.4, 15.917], [3.881, 5.951, 19.431], [6.941, 4.688, 14.978], [7.364, 0.689, 19.384], [9.092, 2.811, 23.511], [2.098, 0.37, 23.461], [0.35, 1.662, 23.089], [0.354, 0.408, 21.505], [9.129, 3.265, 18.173], [9.106, 9.5, 21.991], [9.104, 0.372, 23.462], [0.35, 3.135, 21.702], [3.851, 6.91, 23.087], [5.613, 1.743, 19.519], [9.47, 3.523, 16.118], [5.601, 8.06, 23.514], [7.309, 5.881, 19.357], [5.597, 0.37, 23.447], [2.096, 8.581, 18.107], [7.359, 0.403, 21.505], [2.102, 4.248, 21.984], [9.073, 4.537, 19.833], [2.18, 7.07, 19.575], [7.513, 2.052, 17.806], [9.352, 2.355, 14.478], [5.708, 9.727, 19.812], [9.097, 4.246, 21.985], [7.337, 5.657, 21.505], [0.334, 6.032, 19.43], [3.839, 0.7, 19.414], [2.095, 4.535, 19.843], [5.594, 4.25, 21.988], [2.104, 2.812, 23.512], [5.591, 7.084, 19.413], [2.101, 8.062, 23.513], [8.978, 7.058, 19.555], [2.037, 9.752, 19.804], [10.544, 1.093, 15.564], [7.356, 8.381, 21.702], [9.072, 9.747, 19.767], [5.596, 5.618, 23.466], [9.081, 9.136, 16.023], [3.839, 0.401, 21.5], [3.742, 7.209, 17.502], [5.602, 9.492, 21.984], [5.594, 2.81, 23.512], [0.328, 4.737, 17.896], [3.852, 8.377, 21.694], [7.488, 4.725, 17.707], [3.846, 1.661, 23.081], [2.089, 3.244, 18.226], [3.848, 3.125, 21.686], [5.62, 4.567, 19.797], [7.35, 6.91, 23.089], [0.354, 8.381, 21.692], [0.356, 5.658, 21.5], [7.344, 3.13, 21.692], [0.356, 0.722, 19.418], [0.354, 6.914, 23.083], [2.103, 9.498, 21.986], [3.856, 5.654, 21.503], [5.565, 8.594, 18.029], [7.35, 7.29, 17.491], [0.332, 7.486, 17.98], [7.347, 1.664, 23.083], [9.106, 8.06, 23.514], [3.888, 9.741, 18.024], [0.383, 2.189, 17.996], [7.409, 9.854, 15.642], [3.771, 4.691, 17.868], [9.453, 6.136, 15.889], [2.083, 4.005, 16.195], [5.618, 3.158, 17.742], [7.723, 6.091, 15.917], [3.115, 8.296, 13.652], [0.363, 9.917, 15.681], [6.06, 0.796, 12.936], [0.338, 9.919, 17.805], [5.553, 9.006, 15.928], [5.09, 3.072, 15.637], [7.273, 9.861, 17.733], [3.14, 5.649, 16.28], [9.098, 1.791, 19.702], [3.818, 9.3, 15.033], [0.393, 4.887, 15.879], [2.213, 9.369, 16.061], [7.269, 9.517, 13.722], [4.368, 0.29, 14.345], [4.446, 5.59, 15.018], [2.104, 1.787, 19.756], [10.333, 9.976, 11.392], [7.661, 1.029, 15.15]]}, "run_times": ["melt and quench of 2 cells with the learned potential PET-MAD, 64 runs (168 atoms): 2,931 to 5,860 s each on 4 vCPUs (AMD EPYC).", "r²SCAN relaxation, 128 runs (168 atoms): 215 to 11,271 s each on 16 vCPUs (AMD EPYC, Intel Xeon).", "HSE06 single point, 4 runs (168 atoms): 455 to 694 s each on 16 vCPUs (AMD EPYC)."]}